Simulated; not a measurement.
{"formula": "CaNpTiO6", "space_group": "P-31c", "property": "orbital make-up of the electronic states", "method": {"name": "r²SCAN+U (U = 1 eV on Np and 1.4 eV on Ti), with Löwdin's projections of the states", "program": "dft", "known_error": "We haven't tested it with a U on an f shell, and without a U another choice of orbitals often changes a share by 10 to 60% of itself, and typically moves a centre by 0.1 eV, or by 0.3 for an early metal's d and 0.7 for a metal's p."}, "notes": ["The DFT code projects the states on free atoms' orbitals, made orthogonal by Löwdin's method, and our own script averages over energy, so counts and shares are approximate.", "A shell's centre is the mean energy of the middle 80% of its filled states, over all its element's atoms, and its marks are the means around their 10% and 90% points. Its count includes its share of the bonds, so a formally empty shell has one too.", "What a shell has below the lowest energy that is counted, as in the 2s bands of N, O and F, is left out, so its count can be short.", "Energies are from the valence-band top, and states are counted down to −12 eV. A shell may have gaps between its marks, so its centre is a mean and needn't be a level. Weight in a distant band can pull a mark far out, and the centre too.", "The U lowers the filled states of the shell that it acts on and raises the empty ones, so these figures depend on its size.", "In reality the 5f states of Np are much changed by spin–orbit coupling and by correlation, which are left out, so their figures are only a rough guide.", "The shares of the highest filled and the lowest empty state are means over any states that are degenerate with them. Those within 0.3 eV can differ, since a flatter band nearby can outweigh that state.", "The rest of the states lies in shells that aren't named, such as most elements' outer s, or in no orbital, as between the atoms. Most metals' empty p shells aren't projected on, so their neighbours' counts and shares take in part of that weight.", "The empty d shell of Ca is projected on for the shares, and not for the counts.", "The d shells of Ca and Np are wide enough to take in part of the neighbours' states, so their weight in the filled states can be too high.", "The remaining notes are on the crystal's structure and ground state.", "The ground state's moments on neptunium are the spins alone, without the orbital moments that spin–orbit coupling brings. The real moments on neptunium, and their order, may be quite different, or they may vanish.", "With spin–orbit coupling a gap in r²SCAN+U is usually too narrow, so it needn't be nearer the real one than the gap without.", "r²SCAN+U can choose the wrong magnetic order, or give one to a crystal that really has none."], "caution": "The crystal's structure or ground state is in some doubt; see the notes after the results.", "values": {"filled_shells": {"Np 6d": {"electrons_per_atom": 1.6, "centre_eV": -3.58, "lower_mark_eV": -4.3, "upper_mark_eV": -2.0}, "Np 5f": {"electrons_per_atom": 3.5, "centre_eV": -1.52, "lower_mark_eV": -3.2, "upper_mark_eV": -0.2}, "Ti 3d": {"electrons_per_atom": 1.9, "centre_eV": -3.11, "lower_mark_eV": -4.1, "upper_mark_eV": -1.5}, "O 2p": {"electrons_per_atom": 4.7, "centre_eV": -2.35, "lower_mark_eV": -4.0, "upper_mark_eV": -0.8}}, "shares_within_0.3_eV_of_the_valence_band_top_percent": {"Np 5f": 70, "O 2p": 27, "the rest": 1}, "shares_within_0.3_eV_of_the_conduction_band_bottom_percent": {"Np 5f": 74, "Ti 3d": 13, "O 2p": 10, "Ca 3d": 1, "the rest": 2}, "shares_of_the_highest_filled_state_percent": {"O 2p": 64, "Np 5f": 33, "the rest": 3}, "shares_of_the_lowest_empty_state_percent": {"Np 5f": 65, "Ti 3d": 21, "O 2p": 9, "Ca 3d": 1, "Np 6d": 1, "the rest": 3}, "other_spins_edge_below_the_valence_band_top_eV": 0.24, "other_spins_edge_above_the_conduction_band_bottom_eV": 0.17, "top_and_bottom_have_opposite_spins": false}, "structure": {"cell": {"a": 5.382, "c": 9.768}, "sites": [["Ca", "2b", 0, 0, 0], ["Np", "2c", "1/3", "2/3", 0.25], ["Ti", "2d", "2/3", "1/3", 0.25], ["O", "12i", 0.0123, 0.3709, 0.6418]], "relaxed_in": "r²SCAN+U (U = 1 eV on Np and 1.4 eV on Ti)", "starting_structure": "a calculated one from the Alexandria database"}, "ground_state": {"method": "r²SCAN+U", "program": "dft", "energy_above_hull_meV_per_atom": 38, "magnetic_order": "ferromagnetic", "kind_of_order_is_decided_in_this_method": false}, "notes_on_the_results": {"notes": ["The remaining notes are on the crystal's structure and ground state.", "The magnetic order is undecided, since the lowest states are too close to rank with confidence.", "The gap depends on the order: in r²SCAN+U and on the same k-points, another state, with opposed spins and no net moment, has a gap that is 0.10 eV wider.", "The electrons with a U may settle in several states, and this is the lowest that a search found in this cell."]}, "run_times": {"this_property": ["r²SCAN+U single point with density of states, 2 runs (18 atoms, 108 k-points, 864-point k-mesh for the density of states, spin-polarised): 23 to 64 s each on 16 vCPUs.", "Of these, the runs added for the analysis of the shells (methods run: r²SCAN+U) used 6.1 vCPU-minutes.", "Of these, the runs added for the analysis of the band edges (methods run: r²SCAN+U) used 17 vCPU-minutes.", "A calculation may also rest on runs that weren't added for it."]}}